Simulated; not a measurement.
{"formula": "Mn4O7", "space_group": "P-1", "property": "orbital make-up of the electronic states", "method": {"name": "r²SCAN+U (U = 1.7 eV on Mn), with Löwdin's projections of the states", "program": "our DFT code", "known_error": "In our tests on eleven compounds of Cr to Ni, VASP's U, which acts on other orbitals than our DFT code's, gave the d states 1 to 9 points more of the valence edge, in one made the lowest empty state another band's, and moved the d states' centre up by up to 0.4 eV and the anion's p down by up to 0.6 in the five where those were compared, while another choice of orbitals often changes a share by 10 to 60% of itself."}, "notes": ["Our DFT code projects the states on free atoms' orbitals, made orthogonal by Löwdin's method, and our own script averages over energy, so counts and shares are approximate.", "A shell's centre is the mean energy of the middle 80% of its filled states, over all its element's atoms, and its marks are the means around their 10% and 90% points. Its count includes its share of the bonds, so a formally empty shell has one too.", "What a shell has below the lowest energy that is counted, as in the 2s bands of N, O and F, is left out, so its count can be short.", "Energies are from the valence-band top, and states are counted down to −12 eV. A shell may have gaps between its marks, so its centre is a mean and needn't be a level. Weight in a distant band can pull a mark far out, and the centre too.", "The U lowers the filled states of the shell that it acts on and raises the empty ones, so these figures depend on its size.", "The shares of the highest filled and the lowest empty state are means over any states that are degenerate with them. Those within 0.3 eV can differ, since a flatter band nearby can outweigh that state.", "The rest of the states lies in shells that aren't named, such as most elements' outer s, or in no orbital, as between the atoms. Most metals' empty p shells aren't projected on, so their neighbours' counts and shares take in part of that weight.", "The remaining notes are on the crystal's structure and ground state.", "In our tests on oxides, the gap in r²SCAN with a U missed measured ones by 0.5 eV on average, and was about as often too wide as too narrow.", "r²SCAN+U can choose the wrong magnetic order, or give one to a crystal that really has none."], "caution": "The crystal's structure or ground state is in some doubt; see the notes after the results.", "structure": {"cell": {"a": 5.331, "b": 6.894, "c": 7.22, "alpha": 61.42, "beta": 72.04, "gamma": 75.95}, "sites": [["Mn", "2i", 0.1606, 0.0947, 0.2698], ["Mn", "2i", 0.1999, 0.0922, 0.7653], ["Mn", "2i", 0.2818, 0.6308, 0.5871], ["Mn", "2i", 0.2904, 0.6316, 0.0852], ["O", "2i", 0.0052, 0.1694, 0.0324], ["O", "2i", 0.0805, 0.378, 0.2658], ["O", "2i", 0.1572, 0.7898, 0.3078], ["O", "2i", 0.2193, 0.9335, 0.5579], ["O", "2i", 0.3588, 0.3517, 0.5786], ["O", "2i", 0.3959, 0.5304, 0.8415], ["O", "2i", 0.4884, 0.8945, 0.8737]], "relaxed_in": "r²SCAN+U (U = 1.7 eV on Mn)", "starting_structure": "a calculated one from the Open Quantum Materials Database"}, "values": {"filled_shells": {"Mn 3d": {"electrons_per_atom": 4.8, "centre_eV": -4.78, "lower_mark_eV": -7.1, "upper_mark_eV": -2.0}, "O 2p": {"electrons_per_atom": 5.0, "centre_eV": -4.3, "lower_mark_eV": -6.9, "upper_mark_eV": -1.8}}, "shares_within_0.3_eV_of_the_valence_band_top_percent": {"O 2p": 51, "Mn 3d": 44, "the rest": 5}, "shares_within_0.3_eV_of_the_conduction_band_bottom_percent": {"Mn 3d": 57, "O 2p": 35, "the rest": 9}, "shares_of_the_highest_filled_state_percent": {"O 2p": 55, "Mn 3d": 41, "the rest": 4}, "shares_of_the_lowest_empty_state_percent": {"Mn 3d": 60, "O 2p": 31, "the rest": 10}, "other_spins_edge_below_the_valence_band_top_eV": 1.53, "other_spins_edge_above_the_conduction_band_bottom_eV": 1.48, "top_and_bottom_have_opposite_spins": false}, "ground_state": {"method": "r²SCAN+U", "program": "our DFT code", "energy_above_hull_meV_per_atom": 36, "magnetic_order": "ferromagnetic", "kind_of_order_is_decided_in_this_method": false}, "notes_on_the_results": {"notes": ["The remaining notes are on the crystal's structure and ground state.", "Started from a learned potential's guess instead, DFT relaxes the crystal into another form, with space group P-1 and 10.13 Å³ per atom, which is 16 meV per atom lower.", "Another structure of this formula, one built by analogy with a form of V₄O₇, in space group P-1 too, with much the same sites, lies 14 meV per atom below the crystal.", "The electrons with a U may settle in several states, and this is the lowest that a search found in this cell."]}, "run_times": {"this_property": ["Our DFT code, r²SCAN+U single point with density of states (22 atoms, 252 k-points, 990-point k-mesh for the density of states, spin-polarised): 4.3 min on 16 vCPUs (AMD EPYC)."]}}